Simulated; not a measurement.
{"formula": "Mg3Mn2O8", "space_group": "Cmce", "property": "effective masses", "method": {"name": "r²SCAN+U without spin–orbit coupling or phonons, as the bare bands' conductivity masses, averaged over each edge's carriers at 300 K", "program": "The DFT code and BoltzTraP2 26.3.1"}, "notes": ["A carrier's mass is the harmonic mean over directions.", "The distance to the next band is the least at one k-point, among the states within 0.1 eV of the edge.", "The moments are held in their order, which a real crystal may have lost at 300 K. Another order, even of nearly the same energy, can halve or double a heavy mass.", "These masses can depend strongly on the U, and with the same U two codes differed by a quarter in one of our tests. Real carriers in such a crystal may hop as small polarons, which are left out.", "The remaining notes are on the crystal's structure and ground state.", "In our tests on oxides, the gap in r²SCAN with a U missed measured ones by 0.5 eV on average, and was about as often too wide as too narrow.", "r²SCAN+U can choose the wrong magnetic order, or give one to a crystal that really has none."], "caution": "Some of these results are doubtful; see the notes after them.", "values": {"electron_mass_mₑ": 3.5, "electron_masses_by_direction_mₑ": {"along b": 1.3, "along c": 18, "along a": 18}, "electron_density_of_states_mass_mₑ": 11, "effective_density_of_conduction_states_at_300_K_per_cm3": 9.7e+20, "distance_to_the_next_conduction_band_of_its_spin_eV": 0.0, "hole_mass_mₑ": 3.3, "hole_masses_by_direction_mₑ": {"along b": 2.5, "along a": 3.7, "along c": 4.3}, "hole_density_of_states_mass_mₑ": 3.1, "effective_density_of_valence_states_at_300_K_per_cm3": 1.4e+20, "distance_to_the_next_valence_band_of_its_spin_eV": 0.05}, "structure": {"cell": {"a": 6.03, "b": 11.301, "c": 8.221}, "sites": [["Mg", "4a", 0, 0, 0], ["Mg", "8e", 0.25, 0.1367, 0.25], ["Mn", "8f", 0, 0.12, 0.6202], ["O", "8f", 0, 0.0039, 0.2472], ["O", "8f", 0, 0.2467, 0.7281], ["O", "16g", 0.2278, 0.1187, 0.5029]], "relaxed_in": "r²SCAN+U (U = 1.7 eV on Mn)", "starting_structure": "a guess, made by putting other elements into another crystal's structure, and relaxing or resizing it with learned potentials"}, "ground_state": {"method": "r²SCAN+U", "program": "dft", "energy_above_hull_meV_per_atom": 205, "magnetic_order": "antiferromagnetic"}, "notes_on_the_results": {"notes": ["The gap of these bands, 1.43 eV, is well under HSE06's, 2.75, but HSE06 can overstate the gaps of such compounds, so either may be the nearer.", "The magnetic cell is twice as large as the crystal's primitive cell. That folds the bands, so the next band can be the same one, brought from another wavevector."], "on_the_method": {"known_error": "We have no test on magnets or on bands as narrow as its electrons' and holes', whose masses depend strongly on the functional and the U, and whose real carriers often hop as small polarons."}}, "run_times": {"this_property": ["r²SCAN+U single point with band energies, 9 runs (52 atoms, 72 k-points, spin-polarised): from 19 s (bands at 1 k-point) to 3.0 min (bands at 160 k-points) on 16 vCPUs (AMD EPYC), summing to 19 min.", "BoltzTraP2, band interpolation and Boltzmann transport (52 atoms, 28 bands, 610 irreducible k-points): 15 s on 4 vCPUs (AMD EPYC).", "Together these used 5.0 vCPU-hours."]}}